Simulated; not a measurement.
{"formula": "BaMg2Ag2Sn2", "space_group": "R-3m", "property": "electric field gradients and quadrupole couplings", "method": {"name": "r²SCAN", "program": "dft", "known_error": "In our tests on 74 crystals, 83 quadrupole couplings of various elements lay typically 10% from the measured ones, and within 25% four times in five, though small ones can be far off."}, "notes": ["The gradients are for atoms at rest. Vzz is the tensor's principal value of largest size. A coupling is the size of eQVzz/h, for the isotope's tabulated quadrupole moment Q (Stone, IAEA, INDC(NDS)-0833, 2021).", "Spin–orbit coupling is left out, which can move the gradients at and beside Sn. In our tests it moved some heavy elements' by next to nothing, and Bi's in Bi₂Se₃ by over half."], "caution": "Some of these results are doubtful; see the notes after them.", "values": {"sites": {"Ba": {"Vzz_1e21_V_per_m2": -0.59, "asymmetry": 0.0, "isotope": "137Ba", "quadrupole_coupling_size_MHz": 3.36, "highest_NQR_line_MHz": 1.68}, "Mg": {"Vzz_1e21_V_per_m2": 0.36, "asymmetry": 0.0, "Vzz_axis": "along c (towards a neighbouring Sn)", "isotope": "25Mg", "quadrupole_coupling_size_MHz": 1.72, "highest_NQR_line_MHz": 0.515}, "Ag": {"Vzz_1e21_V_per_m2": 7.84, "asymmetry": 0.0}, "Sn": {"Vzz_1e21_V_per_m2": -2.32, "asymmetry": 0.0}}}, "structure": {"cell": {"a": 4.763, "c": 27.436}, "sites": [["Ba", "3a", 0, 0, 0], ["Mg", "6c", 0, 0, 0.1383], ["Ag", "6c", 0, 0, 0.4419], ["Sn", "6c", 0, 0, 0.2484]], "relaxed_in": "r²SCAN", "starting_structure": "a calculated one from the Alexandria database"}, "ground_state": {"method": "r²SCAN", "program": "dft", "energy_above_hull_meV_per_atom": 11, "magnetic_order": "none"}, "notes_on_the_results": {"notes": ["At Ba, Ag and Sn, a coarser mesh of k-points may change the gradient by up to a quarter, or by 0.04 × 10²¹ V/m² where it is small."]}, "run_times": {"this_property": ["r²SCAN single point with electric field gradients, 2 runs (7 atoms): 9 s (1,323 k-points) and 14 s (2,704 k-points) on 16 vCPUs (AMD EPYC)."]}}